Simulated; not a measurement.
{"series": "Wet etching by H₂SO₅, as an oxidant, with 3 further water molecules: Ge–GeH₃, with H or GeH₃ on the centre", "what_changes": "the number of GeH₃ groups on the centre", "about": "These values are gathered from the members' own records, and the series may have further members that aren't given here. A pair of members is compared in the methods that have both. The methods disagree on it if two put it in opposite orders, each by more than any stated margin, and it's otherwise too close to tell if one is within that margin. Signs are counted likewise. A percentage is null where the mean size is within the margin. Agreement between methods doesn't show that they're right.", "quantities": [{"quantity": "the free-energy barrier at 25 °C, in kJ/mol, as the largest rise from the separate reactants, their complex or an intermediate", "methods_and_checks": ["Each cluster is a free molecule, whose name gives the bond that breaks after a dash, or as atoms 1 and 2 of its SMILES, and one step's rate isn't a film's etch rate. The functionals' values are def2-TZVPD single points by PySCF 2.15.1, in SMD water unless another continuum is named, on B3LYP-D4's structures, which a learned potential proposed, and with B3LYP-D4's vibrations. Any CCSD(T) is Psi4 1.11's DLPNO, with MP2's correction to the basis limit and ωB97M-V's solvation. The separate reactants are the cluster alone, and the etchant with its waters, each at 1 mol/L but for water, which is pure. Every method's barrier is along the path whose top is the lowest found by ωB97M-V, though it may start from a minimum beside that path, and every method's highest free energy is on that same path, which needn't be the lowest by the other methods. These calculations missed their check against measurements. ωB97M-V's barriers are 13 kJ/mol (17%) off on average for molecules in water, and order 49 of 53 clearly different pairs rightly, but its differences are about as far off as the measured ones are large. Against films' etch rates it's 27 kJ/mol (30%) off for Si, Ge and their compounds, and 44 (54%) too low for metals' oxides. It orders only 24 of 35 clear pairs of films rightly, and wrongly makes nitride faster than silica in dilute HF, and Ge slower than Si in H₂O₂.", "In our oxidations by peroxides, ωB97M-V is on average 14 kJ/mol (about 12% of the barrier) above CCSD(T) at 100 highest saddles whose O–O is over 1.7 Å, by up to 49, but on average level with it at 292 shorter ones. So a barrier with a long O–O is probably too high, and its choice between two mechanisms with unlike O–O lengths is unreliable.", "The products' complex is the lowest oxidised form that was found, which may lie further steps beyond the last saddle.", "The etchant's parts start together, and the cost of bringing them together from a dilute bath is left out."], "members": [{"member": "GeH₃–GeH₃", "note": "Oxidation in one step. Its zero leaves out the coming together of HSO₅⁻ and H₃O⁺ from a dilute bath, whose free energy is +20 kJ/mol by ωB97M-V at 1 mol/L, from three waters round each. Its record lists a doubt.", "ωB97M-V": 153.4, "PBE0-D3(BJ)": 123.3, "r²SCAN-D4": 89.5, "LC-ωPBE-D3(BJ)": 174.6, "ωB97M-V in C-PCM": 167.3}, {"member": "GeH₂(GeH₃)–GeH₃", "note": "Oxidation in one step. Its zero leaves out the coming together of HSO₅⁻ and H₃O⁺ from a dilute bath, whose free energy is +20 kJ/mol by ωB97M-V at 1 mol/L, from three waters round each. Its record lists a doubt.", "ωB97M-V": 146.9, "PBE0-D3(BJ)": 118.2, "r²SCAN-D4": 85.5, "LC-ωPBE-D3(BJ)": 168.1, "ωB97M-V in C-PCM": 163.7}, {"member": "GeH(GeH₃)₂–GeH₃", "note": "Oxidation in one step. Its zero leaves out the coming together of HSO₅⁻ and H₃O⁺ from a dilute bath, whose free energy is +20 kJ/mol by ωB97M-V at 1 mol/L, from three waters round each. Its record lists a doubt.", "ωB97M-V": 143.5, "PBE0-D3(BJ)": 116.1, "r²SCAN-D4": 83.2, "LC-ωPBE-D3(BJ)": 165.1, "ωB97M-V in C-PCM": 162.7}, {"member": "Ge(GeH₃)₃–GeH₃", "note": "Oxidation in one step. Its zero leaves out the coming together of HSO₅⁻ and H₃O⁺ from a dilute bath, whose free energy is +20 kJ/mol by ωB97M-V at 1 mol/L, from three waters round each. Its record lists a doubt.", "ωB97M-V": 142.5, "PBE0-D3(BJ)": 124.6, "r²SCAN-D4": 95.8, "LC-ωPBE-D3(BJ)": 163.5, "ωB97M-V in C-PCM": 157.8}], "agreement": {"margin": 4.0, "all methods": {"on_each_member's_sign": {"agree": 4, "disagree": 0}, "on_each_pair's_order": {"agree": 1, "disagree": 3, "too_close_to_tell": 2}}, "PBE0-D3(BJ) against ωB97M-V": {"on_each_member's_sign": {"agree": 4, "disagree": 0}, "on_each_pair's_order": {"agree": 2, "disagree": 1, "too_close_to_tell": 3}, "mean_difference": -26.0, "mean_absolute_difference_as_percent_of_the_mean_size": 17.8, "mean_absolute_difference_in_changes_between_members_as_percent_of_their_mean_size": 105.0}, "r²SCAN-D4 against ωB97M-V": {"on_each_member's_sign": {"agree": 4, "disagree": 0}, "on_each_pair's_order": {"agree": 1, "disagree": 2, "too_close_to_tell": 3}, "mean_difference": -58.1, "mean_absolute_difference_as_percent_of_the_mean_size": 39.6, "mean_absolute_difference_in_changes_between_members_as_percent_of_their_mean_size": 146.0}, "LC-ωPBE-D3(BJ) against ωB97M-V": {"on_each_member's_sign": {"agree": 4, "disagree": 0}, "on_each_pair's_order": {"agree": 4, "disagree": 0, "too_close_to_tell": 2}, "mean_difference": 21.2, "mean_absolute_difference_as_percent_of_the_mean_size": 14.5, "mean_absolute_difference_in_changes_between_members_as_percent_of_their_mean_size": 5.0}, "ωB97M-V in C-PCM against ωB97M-V": {"on_each_member's_sign": {"agree": 4, "disagree": 0}, "on_each_pair's_order": {"agree": 3, "disagree": 0, "too_close_to_tell": 3}, "mean_difference": 16.3, "mean_absolute_difference_as_percent_of_the_mean_size": 11.1, "mean_absolute_difference_in_changes_between_members_as_percent_of_their_mean_size": 48.2}}}, {"quantity": "the path's highest free energy above the separate reactants at 25 °C, in kJ/mol", "methods_and_checks": ["Each cluster is a free molecule, whose name gives the bond that breaks after a dash, or as atoms 1 and 2 of its SMILES, and one step's rate isn't a film's etch rate. The functionals' values are def2-TZVPD single points by PySCF 2.15.1, in SMD water unless another continuum is named, on B3LYP-D4's structures, which a learned potential proposed, and with B3LYP-D4's vibrations. Any CCSD(T) is Psi4 1.11's DLPNO, with MP2's correction to the basis limit and ωB97M-V's solvation. The separate reactants are the cluster alone, and the etchant with its waters, each at 1 mol/L but for water, which is pure. Every method's barrier is along the path whose top is the lowest found by ωB97M-V, though it may start from a minimum beside that path, and every method's highest free energy is on that same path, which needn't be the lowest by the other methods. These calculations missed their check against measurements. ωB97M-V's barriers are 13 kJ/mol (17%) off on average for molecules in water, and order 49 of 53 clearly different pairs rightly, but its differences are about as far off as the measured ones are large. Against films' etch rates it's 27 kJ/mol (30%) off for Si, Ge and their compounds, and 44 (54%) too low for metals' oxides. It orders only 24 of 35 clear pairs of films rightly, and wrongly makes nitride faster than silica in dilute HF, and Ge slower than Si in H₂O₂.", "In our oxidations by peroxides, ωB97M-V is on average 14 kJ/mol (about 12% of the barrier) above CCSD(T) at 100 highest saddles whose O–O is over 1.7 Å, by up to 49, but on average level with it at 292 shorter ones. So a barrier with a long O–O is probably too high, and its choice between two mechanisms with unlike O–O lengths is unreliable.", "The products' complex is the lowest oxidised form that was found, which may lie further steps beyond the last saddle.", "The etchant's parts start together, and the cost of bringing them together from a dilute bath is left out."], "members": [{"member": "GeH₃–GeH₃", "ωB97M-V": 153.4, "PBE0-D3(BJ)": 123.3, "r²SCAN-D4": 89.5, "LC-ωPBE-D3(BJ)": 174.6, "ωB97M-V in C-PCM": 167.3}, {"member": "GeH₂(GeH₃)–GeH₃", "ωB97M-V": 146.9, "PBE0-D3(BJ)": 118.2, "r²SCAN-D4": 85.5, "LC-ωPBE-D3(BJ)": 168.1, "ωB97M-V in C-PCM": 163.7}, {"member": "GeH(GeH₃)₂–GeH₃", "ωB97M-V": 143.5, "PBE0-D3(BJ)": 116.1, "r²SCAN-D4": 83.2, "LC-ωPBE-D3(BJ)": 165.1, "ωB97M-V in C-PCM": 162.7}, {"member": "Ge(GeH₃)₃–GeH₃", "ωB97M-V": 142.5, "PBE0-D3(BJ)": 124.6, "r²SCAN-D4": 95.8, "LC-ωPBE-D3(BJ)": 163.5, "ωB97M-V in C-PCM": 157.8}], "agreement": {"margin": 4.0, "all methods": {"on_each_member's_sign": {"agree": 4, "disagree": 0}, "on_each_pair's_order": {"agree": 1, "disagree": 3, "too_close_to_tell": 2}}, "PBE0-D3(BJ) against ωB97M-V": {"on_each_member's_sign": {"agree": 4, "disagree": 0}, "on_each_pair's_order": {"agree": 2, "disagree": 1, "too_close_to_tell": 3}, "mean_difference": -26.0, "mean_absolute_difference_as_percent_of_the_mean_size": 17.8, "mean_absolute_difference_in_changes_between_members_as_percent_of_their_mean_size": 105.0}, "r²SCAN-D4 against ωB97M-V": {"on_each_member's_sign": {"agree": 4, "disagree": 0}, "on_each_pair's_order": {"agree": 1, "disagree": 2, "too_close_to_tell": 3}, "mean_difference": -58.1, "mean_absolute_difference_as_percent_of_the_mean_size": 39.6, "mean_absolute_difference_in_changes_between_members_as_percent_of_their_mean_size": 146.0}, "LC-ωPBE-D3(BJ) against ωB97M-V": {"on_each_member's_sign": {"agree": 4, "disagree": 0}, "on_each_pair's_order": {"agree": 4, "disagree": 0, "too_close_to_tell": 2}, "mean_difference": 21.2, "mean_absolute_difference_as_percent_of_the_mean_size": 14.5, "mean_absolute_difference_in_changes_between_members_as_percent_of_their_mean_size": 5.0}, "ωB97M-V in C-PCM against ωB97M-V": {"on_each_member's_sign": {"agree": 4, "disagree": 0}, "on_each_pair's_order": {"agree": 3, "disagree": 0, "too_close_to_tell": 3}, "mean_difference": 16.3, "mean_absolute_difference_as_percent_of_the_mean_size": 11.1, "mean_absolute_difference_in_changes_between_members_as_percent_of_their_mean_size": 48.2}}}, {"quantity": "the free energy of the whole reaction with the neutral reagent, between separate molecules with no explicit water at 25 °C, in kJ/mol", "methods_and_checks": ["Each cluster is a free molecule, whose name gives the bond that breaks after a dash, or as atoms 1 and 2 of its SMILES, and one step's rate isn't a film's etch rate. The functionals' values are def2-TZVPD single points by PySCF 2.15.1, in SMD water unless another continuum is named, on B3LYP-D4's structures, which a learned potential proposed, and with B3LYP-D4's vibrations. Any CCSD(T) is Psi4 1.11's DLPNO, with MP2's correction to the basis limit and ωB97M-V's solvation. The separate reactants are the cluster alone, and the etchant with its waters, each at 1 mol/L but for water, which is pure.", "Against eight measured equilibria, ωB97M-V's net reactions are 28 kJ/mol (109%) too favourable for the four in which HF replaces a borate's OH, and 6 (47%) off on average for the rest."], "members": [{"member": "GeH₃–GeH₃", "ωB97M-V": -368.8, "PBE0-D3(BJ)": -352.4, "r²SCAN-D4": -353.8, "LC-ωPBE-D3(BJ)": -370.3, "CCSD(T)": -373.1, "ωB97M-V in C-PCM": -362.3}, {"member": "GeH₂(GeH₃)–GeH₃", "ωB97M-V": -363.7, "PBE0-D3(BJ)": -347.2, "r²SCAN-D4": -349.1, "LC-ωPBE-D3(BJ)": -365.4, "CCSD(T)": -367.3, "ωB97M-V in C-PCM": -356.2}, {"member": "GeH(GeH₃)₂–GeH₃", "ωB97M-V": -357.6, "PBE0-D3(BJ)": -341.2, "r²SCAN-D4": -343.5, "LC-ωPBE-D3(BJ)": -358.9, "CCSD(T)": -360.7, "ωB97M-V in C-PCM": -349.6}, {"member": "Ge(GeH₃)₃–GeH₃", "ωB97M-V": -351.1, "PBE0-D3(BJ)": -334.4, "r²SCAN-D4": -337.7, "LC-ωPBE-D3(BJ)": -351.3, "ωB97M-V in C-PCM": -343.7}], "agreement": {"margin": 4.0, "all methods": {"on_each_member's_sign": {"agree": 4, "disagree": 0}, "on_each_pair's_order": {"agree": 6, "disagree": 0}}, "PBE0-D3(BJ) against ωB97M-V": {"on_each_member's_sign": {"agree": 4, "disagree": 0}, "on_each_pair's_order": {"agree": 6, "disagree": 0}, "mean_difference": 16.5, "mean_absolute_difference_as_percent_of_the_mean_size": 4.6, "mean_absolute_difference_in_changes_between_members_as_percent_of_their_mean_size": 1.7}, "r²SCAN-D4 against ωB97M-V": {"on_each_member's_sign": {"agree": 4, "disagree": 0}, "on_each_pair's_order": {"agree": 6, "disagree": 0}, "mean_difference": 14.3, "mean_absolute_difference_as_percent_of_the_mean_size": 4.0, "mean_absolute_difference_in_changes_between_members_as_percent_of_their_mean_size": 9.0}, "LC-ωPBE-D3(BJ) against ωB97M-V": {"on_each_member's_sign": {"agree": 4, "disagree": 0}, "on_each_pair's_order": {"agree": 6, "disagree": 0}, "mean_difference": -1.17, "mean_absolute_difference_as_percent_of_the_mean_size": 0.3, "mean_absolute_difference_in_changes_between_members_as_percent_of_their_mean_size": 7.9}, "ωB97M-V in C-PCM against ωB97M-V": {"on_each_member's_sign": {"agree": 4, "disagree": 0}, "on_each_pair's_order": {"agree": 6, "disagree": 0}, "mean_difference": 7.35, "mean_absolute_difference_as_percent_of_the_mean_size": 2.0, "mean_absolute_difference_in_changes_between_members_as_percent_of_their_mean_size": 7.8}, "CCSD(T) against ωB97M-V": {"on_each_member's_sign": {"agree": 3, "disagree": 0}, "on_each_pair's_order": {"agree": 3, "disagree": 0}, "mean_difference": -3.67, "mean_absolute_difference_as_percent_of_the_mean_size": 1.0, "mean_absolute_difference_in_changes_between_members_as_percent_of_their_mean_size": 10.7}}}]}